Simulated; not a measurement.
{"material": "amorphous BNbO₄ on Ge", "family": "amorphous insulators on silicon, germanium and other cubic channels", "design": {"channel": "Ge", "host": "B", "guest": "Nb", "share": 0.5, "nitrogen": 0}, "what": "one periodic stack of amorphous BNbO₄ and Ge(001), with two interfaces", "formula": "Nb23B23Ge88O108", "method": "A stack is periodic, with two abrupt interfaces on Ge(001), and has no native oxide, interlayer, hydrogen or fixed charge. The insulator has just enough extra anions to take the electrons of the faces' cut bonds. The insulator was melted and quenched between the faces by the learned potential PET-MAD, with every mass set to 25 u, under restraints that keep the channel whole, its back bonds free of anions, the anions apart and the film unpolarised. Then r²SCAN relaxed it for up to about eight steps at one k-point, with the channel's inner planes held, and lined up the two sides by the potentials at their atoms. The insulator's edges are medians over 6 cells of the glass alone, which PET-MAD quenched and r²SCAN relaxed. They are from PBE0 with 1/ε∞ of exact exchange, in one snapshot of PET-MAD's zero-point and 300 K vibrations. The channel's edges are HSE06's at r²SCAN's lattice, with the valence edge raised as spin–orbit coupling raises r²SCAN's. The code is our DFT code, but for the channel's lattice and spin–orbit shift and the glass's ε∞, which are VASP's.", "check_against_measurements": {"summary": "This method failed its check, against internal photoemission from one group on 12 channels and photoemission from seven groups on silicon. Between channels, a change in the insulator's conduction edge over the channel's valence edge was 0.68 eV off (root mean square), where 0.5 was allowed and predicting no change gives 0.70. A change of insulator was 0.69 eV off for electrons, against 0.64, and 0.87 for holes, against 0.92. Without silica, both were about twice as far off as predicting no change. Against internal photoemission, the conduction edges of insulators other than silica lay 0.5 eV too low on silicon, on average, and 0.5 eV too high on germanium. Barriers for holes were 0.7 eV too high on average, and Al₂O₃'s and HfO₂'s on silicon 0.9 to 2.3 eV too high. Nine of the alloy channels weren't compared, SiGe among them. The channel's gap, which the barrier for electrons subtracts, is unchecked, as are the density, the permittivity and the bonds.", "properties": {}}, "caveats": ["The potential feels no long-range field, and it sets where the ions near the interface end up, and so the interface's dipole. Melting eight pairs again in r²SCAN moved their mean barriers by up to 0.7 eV, and the standard errors leave that out.", "A stack has a gap if r²SCAN gives it over 0.3 eV at its one k-point. The others are averaged in, and the mean is unsound if they are the majority.", "By our own rule, a cell is partly crystallised if its cations' strongest Bragg peak is over half a perfect crystal's. Glassy ones have 0.15 to 0.4 of it, and some lie between.", "The hybrid's gaps of these glasses can miss those of real films by about 2 eV either way. Silica's is 9.9 eV against a measured 8.9 (Afanas'ev and Stesmans, 2000)."], "this_stack": {"electron_barrier_ev": 1.757, "hole_barrier_ev": 3.639, "r2scan_gap_at_one_k_point_ev": 1.026}, "mean_of_all_stacks": {"electron_barrier_ev": 1.481, "hole_barrier_ev": 3.916, "percent_with_a_gap": 90.0}, "partly_crystallised": false, "strongest_bragg_peak_of_the_cations": 0.178, "mean_atom_of_the_channel_faces": {"bonds_to_insulator_anions": 2.0, "bonds_to_insulator_cations": 0.0, "bonds_along_the_face": 0.0, "share_with_under_four_bonds": 0.0}, "largest_force_left_ev_angstrom": 0.199, "quench_ps": 14.4, "structure_from_learned_potential": {"lattice_angstrom": [[11.361, 0.0, 0.0], [0.0, 11.361, 0.0], [0.0, 0.0, 34.477]], "sites_fractional": [["Ge", 0.0329, 0.0227, 0.4073], ["Ge", 0.2298, 0.2369, 0.4078], ["Ge", 0.967, 0.4805, 0.4092], ["Ge", 0.2754, 0.7639, 0.408], ["Ge", 0.4802, 0.9703, 0.4109], ["Ge", 0.7641, 0.2688, 0.4134], ["Ge", 0.5267, 0.5198, 0.4045], ["Ge", 0.7299, 0.7249, 0.4165], ["Ge", 0.1194, 0.3807, 0.3696], ["Ge", 0.3803, 0.1248, 0.3718], ["Ge", 0.1346, 0.8771, 0.3687], ["Ge", 0.3824, 0.6284, 0.367], ["Ge", 0.6361, 0.3754, 0.3683], ["Ge", 0.8762, 0.127, 0.3728], ["Ge", 0.6295, 0.8693, 0.3724], ["Ge", 0.8689, 0.6285, 0.3709], ["Ge", 0.9979, 0.25, 0.3296], ["Ge", 0.2556, 0.0034, 0.3286], ["Ge", 0.001, 0.7515, 0.331], ["Ge", 0.2513, 0.5017, 0.3298], ["Ge", 0.5029, 0.2521, 0.3305], ["Ge", 0.7517, 0.0003, 0.3318], ["Ge", 0.5052, 0.754, 0.3282], ["Ge", 0.7534, 0.5034, 0.3279], ["Ge", 0.125, 0.125, 0.2883], ["Ge", 0.375, 0.375, 0.2883], ["Ge", 0.125, 0.625, 0.2883], ["Ge", 0.375, 0.875, 0.2883], ["Ge", 0.625, 0.125, 0.2883], ["Ge", 0.875, 0.375, 0.2883], ["Ge", 0.625, 0.625, 0.2883], ["Ge", 0.875, 0.875, 0.2883], ["Ge", 0.0, 0.0, 0.2471], ["Ge", 0.25, 0.25, 0.2471], ["Ge", 0.0, 0.5, 0.2471], ["Ge", 0.25, 0.75, 0.2471], ["Ge", 0.5, 0.0, 0.2471], ["Ge", 0.75, 0.25, 0.2471], ["Ge", 0.5, 0.5, 0.2471], ["Ge", 0.75, 0.75, 0.2471], ["Ge", 0.125, 0.375, 0.206], ["Ge", 0.375, 0.125, 0.206], ["Ge", 0.125, 0.875, 0.206], ["Ge", 0.375, 0.625, 0.206], ["Ge", 0.625, 0.375, 0.206], ["Ge", 0.875, 0.125, 0.206], ["Ge", 0.625, 0.875, 0.206], ["Ge", 0.875, 0.625, 0.206], ["Ge", 0.0, 0.25, 0.1648], ["Ge", 0.25, 0.0, 0.1648], ["Ge", 0.0, 0.75, 0.1648], ["Ge", 0.25, 0.5, 0.1648], ["Ge", 0.5, 0.25, 0.1648], ["Ge", 0.75, 0.0, 0.1648], ["Ge", 0.5, 0.75, 0.1648], ["Ge", 0.75, 0.5, 0.1648], ["Ge", 0.125, 0.125, 0.1236], ["Ge", 0.375, 0.375, 0.1236], ["Ge", 0.125, 0.625, 0.1236], ["Ge", 0.375, 0.875, 0.1236], ["Ge", 0.625, 0.125, 0.1236], ["Ge", 0.875, 0.375, 0.1236], ["Ge", 0.625, 0.625, 0.1236], ["Ge", 0.875, 0.875, 0.1236], ["Ge", 0.0011, 0.002, 0.08], ["Ge", 0.249, 0.254, 0.0826], ["Ge", 0.9965, 0.5018, 0.0826], ["Ge", 0.249, 0.7553, 0.0817], ["Ge", 0.4994, 0.9988, 0.0809], ["Ge", 0.751, 0.25, 0.0803], ["Ge", 0.5007, 0.496, 0.0823], ["Ge", 0.7462, 0.7542, 0.0834], ["Ge", 0.1271, 0.3853, 0.0424], ["Ge", 0.3672, 0.1232, 0.0423], ["Ge", 0.1216, 0.8704, 0.0377], ["Ge", 0.3821, 0.6327, 0.0446], ["Ge", 0.6177, 0.3665, 0.0392], ["Ge", 0.8826, 0.1361, 0.0371], ["Ge", 0.6323, 0.8795, 0.0392], ["Ge", 0.8638, 0.6227, 0.0442], ["Ge", 0.0303, 0.2561, 0.9954], ["Ge", 0.2214, 0.0281, 1.0], ["Ge", 0.9708, 0.7546, 0.0015], ["Ge", 0.2551, 0.5156, 0.0042], ["Ge", 0.5034, 0.2231, 0.9986], ["Ge", 0.7833, 0.9821, 0.9991], ["Ge", 0.5284, 0.7245, 0.0024], ["Ge", 0.7274, 0.5144, 0.0026], ["O", 0.8685, 0.1749, 0.81], ["B", 0.8567, 0.2408, 0.5949], ["O", 0.7608, 0.6298, 0.9029], ["O", 0.7923, 0.0324, 0.4769], ["O", 0.7397, 0.8417, 0.6073], ["O", 0.9274, 0.7794, 0.7852], ["Nb", 0.1786, 0.9835, 0.8413], ["Nb", 0.1159, 0.6627, 0.9216], ["O", 0.904, 0.4035, 0.9063], ["O", 0.4282, 0.4901, 0.7151], ["O", 0.4992, 0.1973, 0.5082], ["O", 0.7532, 0.2388, 0.862], ["O", 0.3368, 0.0012, 0.8206], ["O", 0.5746, 0.4715, 0.6188], ["O", 0.4559, 0.7732, 0.9604], ["B", 0.4195, 0.9539, 0.7973], ["Nb", 0.5432, 0.4092, 0.7394], ["O", 0.6464, 0.0329, 0.5366], ["Nb", 0.2452, 0.8374, 0.7427], ["O", 0.9844, 0.9301, 0.4435], ["O", 0.3381, 0.4041, 0.5743], ["O", 0.9887, 0.682, 0.957], ["O", 0.9665, 0.7508, 0.6523], ["O", 0.0931, 0.3795, 0.4754], ["Nb", 0.125, 0.5039, 0.7811], ["B", 0.1379, 0.2476, 0.8274], ["O", 0.0301, 0.1461, 0.7389], ["Nb", 0.195, 0.9055, 0.5247], ["Nb", 0.8352, 0.6746, 0.8626], ["O", 0.1199, 0.13, 0.8225], ["O", 0.5986, 0.1099, 0.9811], ["O", 0.7945, 0.7762, 0.46], ["O", 0.0315, 0.0586, 0.66], ["O", 0.8681, 0.3755, 0.4285], ["Nb", 0.3824, 0.2708, 0.5427], ["O", 0.2098, 0.0261, 0.8935], ["O", 0.5404, 0.2444, 0.7344], ["B", 0.798, 0.1467, 0.8413], ["O", 0.8573, 0.6276, 0.7264], ["O", 0.0838, 0.3218, 0.8011], ["O", 0.2583, 0.9386, 0.5767], ["Nb", 0.6248, 0.1083, 0.4896], ["Nb", 0.0436, 0.9985, 0.7099], ["O", 0.6919, 0.4708, 0.771], ["O", 0.099, 0.4697, 0.9003], ["O", 0.4345, 0.4217, 0.4311], ["O", 0.0374, 0.9037, 0.8451], ["O", 0.9719, 0.4265, 0.7551], ["Nb", 0.7622, 0.9951, 0.5784], ["O", 0.6298, 0.8574, 0.9039], ["O", 0.1273, 0.1351, 0.4269], ["O", 0.1293, 0.6342, 0.6734], ["Nb", 0.2742, 0.5709, 0.6941], ["O", 0.2265, 0.6747, 0.4462], ["O", 0.8174, 0.8904, 0.5385], ["Nb", 0.2646, 0.4381, 0.8729], ["Nb", 0.7995, 0.747, 0.6456], ["O", 0.2168, 0.9847, 0.7201], ["O", 0.3612, 0.4073, 0.9895], ["Nb", 0.5232, 0.1448, 0.6343], ["O", 0.5355, 0.9839, 0.8024], ["O", 0.3875, 0.8763, 0.7684], ["Nb", 0.9446, 0.2512, 0.7686], ["O", 0.3148, 0.1303, 0.5621], ["O", 0.1961, 0.4751, 0.73], ["B", 0.6304, 0.9956, 0.7786], ["B", 0.7664, 0.9321, 0.8295], ["O", 0.6385, 0.1486, 0.9121], ["O", 0.8188, 0.3569, 0.5984], ["O", 0.2997, 0.0003, 0.9575], ["O", 0.4148, 0.2826, 0.6547], ["O", 0.323, 0.7199, 0.7096], ["O", 0.3153, 0.3912, 0.9222], ["O", 0.9098, 0.001, 0.6083], ["O", 0.9057, 0.9351, 0.7249], ["O", 0.8171, 0.4572, 0.9654], ["B", 0.3841, 0.3814, 0.4638], ["O", 0.2471, 0.75, 0.5111], ["B", 0.961, 0.0883, 0.6284], ["O", 0.1612, 0.5647, 0.4991], ["O", 0.2543, 0.9982, 0.4907], ["O", 0.5453, 0.0104, 0.4553], ["O", 0.4462, 0.2608, 0.9524], ["O", 0.279, 0.307, 0.4551], ["B", 0.2128, 0.6668, 0.4858], ["O", 0.3274, 0.522, 0.6453], ["O", 0.7377, 0.946, 0.7897], ["O", 0.7772, 0.0328, 0.8508], ["B", 0.8072, 0.4033, 0.9302], ["O", 0.6578, 0.2689, 0.6474], ["O", 0.7809, 0.8251, 0.8451], ["O", 0.4094, 0.9789, 0.9018], ["O", 0.1657, 0.6827, 0.7695], ["O", 0.6718, 0.7355, 0.7666], ["O", 0.0258, 0.5868, 0.8138], ["O", 0.0975, 0.8205, 0.701], ["O", 0.419, 0.7359, 0.8681], ["O", 0.8851, 0.8735, 0.9856], ["B", 0.5022, 0.4445, 0.8274], ["O", 0.3797, 0.8633, 0.4274], ["O", 0.6873, 0.2312, 0.4556], ["O", 0.495, 0.2541, 0.5869], ["B", 0.018, 0.4017, 0.9198], ["Nb", 0.425, 0.4051, 0.6208], ["B", 0.0633, 0.7338, 0.6754], ["Nb", 0.7251, 0.4133, 0.64], ["O", 0.1891, 0.7959, 0.9226], ["O", 0.2522, 0.6137, 0.8787], ["Nb", 0.8277, 0.4645, 0.7246], ["O", 0.6647, 0.4496, 0.7008], ["O", 0.3955, 0.0456, 0.6178], ["O", 0.796, 0.5666, 0.8213], ["O", 0.7365, 0.8024, 0.6917], ["O", 0.2048, 0.5858, 0.963], ["Nb", 0.7999, 0.7811, 0.7451], ["O", 0.2421, 0.4794, 0.8154], ["B", 0.3019, 0.0035, 0.9182], ["O", 0.8685, 0.4258, 0.6752], ["O", 0.9437, 0.2052, 0.6207], ["O", 0.0115, 0.5559, 0.4516], ["O", 0.0317, 0.901, 0.5161], ["B", 0.5644, 0.1309, 0.7223], ["Nb", 0.0633, 0.7568, 0.8134], ["O", 0.1217, 0.1358, 0.9832], ["O", 0.001, 0.6974, 0.8746], ["B", 0.6998, 0.2414, 0.8977], ["O", 0.756, 0.5959, 0.6364], ["O", 0.6115, 0.4873, 0.8355], ["O", 0.6292, 0.0561, 0.745], ["O", 0.6399, 0.0496, 0.614], ["O", 0.2162, 0.2739, 0.5205], ["O", 0.0493, 0.3341, 0.9509], ["B", 0.373, 0.3546, 0.954], ["O", 0.7092, 0.3397, 0.9208], ["O", 0.2308, 0.7884, 0.8421], ["B", 0.3022, 0.7154, 0.8624], ["O", 0.1423, 0.8945, 0.7837], ["B", 0.0872, 0.5006, 0.4763], ["O", 0.6217, 0.6173, 0.431], ["B", 0.6628, 0.0992, 0.9472], ["Nb", 0.8771, 0.9008, 0.4871], ["Nb", 0.4837, 0.8314, 0.9096], ["O", 0.5301, 0.0935, 0.6871], ["B", 0.3227, 0.036, 0.5864], ["O", 0.8069, 0.1644, 0.5698], ["B", 0.19, 0.3179, 0.4871], ["O", 0.7618, 0.0332, 0.951], ["O", 0.6266, 0.6175, 0.9826], ["O", 0.4742, 0.4167, 0.79], ["B", 0.699, 0.5088, 0.8093], ["O", 0.4068, 0.3984, 0.5005], ["O", 0.2022, 0.2893, 0.8572], ["O", 0.8154, 0.2856, 0.7398], ["O", 0.4247, 0.4303, 0.8568]]}, "structure_after_r2scan": {"lattice_angstrom": [[11.361, 0.0, 0.0], [0.0, 11.361, 0.0], [0.0, 0.0, 34.477]], "sites_fractional": [["Ge", 0.0302, 0.0232, 0.4072], ["Ge", 0.2263, 0.2339, 0.4065], ["Ge", 0.9643, 0.4759, 0.4097], ["Ge", 0.2741, 0.7636, 0.4072], ["Ge", 0.4753, 0.9694, 0.4106], ["Ge", 0.7624, 0.2658, 0.4123], ["Ge", 0.5222, 0.5192, 0.4036], ["Ge", 0.7248, 0.7199, 0.4151], ["Ge", 0.1182, 0.3804, 0.3702], ["Ge", 0.3773, 0.1233, 0.3718], ["Ge", 0.1313, 0.8765, 0.3692], ["Ge", 0.3799, 0.6287, 0.3663], ["Ge", 0.6324, 0.3736, 0.3685], ["Ge", 0.8743, 0.1254, 0.3724], ["Ge", 0.627, 0.8699, 0.373], ["Ge", 0.8679, 0.6251, 0.3713], ["Ge", 0.9974, 0.2493, 0.3293], ["Ge", 0.2535, 0.0012, 0.3283], ["Ge", 0.9993, 0.7499, 0.3305], ["Ge", 0.2496, 0.5003, 0.3292], ["Ge", 0.5008, 0.25, 0.3298], ["Ge", 0.7504, 0.9991, 0.331], ["Ge", 0.5048, 0.7539, 0.3278], ["Ge", 0.7516, 0.5011, 0.3278], ["Ge", 0.125, 0.125, 0.2883], ["Ge", 0.375, 0.375, 0.2883], ["Ge", 0.125, 0.625, 0.2883], ["Ge", 0.375, 0.875, 0.2883], ["Ge", 0.625, 0.125, 0.2883], ["Ge", 0.875, 0.375, 0.2883], ["Ge", 0.625, 0.625, 0.2883], ["Ge", 0.875, 0.875, 0.2883], ["Ge", 0.0, 0.0, 0.2471], ["Ge", 0.25, 0.25, 0.2471], ["Ge", 0.0, 0.5, 0.2471], ["Ge", 0.25, 0.75, 0.2471], ["Ge", 0.5, 0.0, 0.2471], ["Ge", 0.75, 0.25, 0.2471], ["Ge", 0.5, 0.5, 0.2471], ["Ge", 0.75, 0.75, 0.2471], ["Ge", 0.125, 0.375, 0.206], ["Ge", 0.375, 0.125, 0.206], ["Ge", 0.125, 0.875, 0.206], ["Ge", 0.375, 0.625, 0.206], ["Ge", 0.625, 0.375, 0.206], ["Ge", 0.875, 0.125, 0.206], ["Ge", 0.625, 0.875, 0.206], ["Ge", 0.875, 0.625, 0.206], ["Ge", 0.0, 0.25, 0.1648], ["Ge", 0.25, 0.0, 0.1648], ["Ge", 0.0, 0.75, 0.1648], ["Ge", 0.25, 0.5, 0.1648], ["Ge", 0.5, 0.25, 0.1648], ["Ge", 0.75, 0.0, 0.1648], ["Ge", 0.5, 0.75, 0.1648], ["Ge", 0.75, 0.5, 0.1648], ["Ge", 0.125, 0.125, 0.1236], ["Ge", 0.375, 0.375, 0.1236], ["Ge", 0.125, 0.625, 0.1236], ["Ge", 0.375, 0.875, 0.1236], ["Ge", 0.625, 0.125, 0.1236], ["Ge", 0.875, 0.375, 0.1236], ["Ge", 0.625, 0.625, 0.1236], ["Ge", 0.875, 0.875, 0.1236], ["Ge", 0.0005, 0.0019, 0.0805], ["Ge", 0.2475, 0.2548, 0.0833], ["Ge", 0.9964, 0.502, 0.0834], ["Ge", 0.2488, 0.7547, 0.0828], ["Ge", 0.499, 0.999, 0.0816], ["Ge", 0.7495, 0.251, 0.0811], ["Ge", 0.4991, 0.4965, 0.0829], ["Ge", 0.7461, 0.7544, 0.0837], ["Ge", 0.1245, 0.3845, 0.0427], ["Ge", 0.366, 0.1239, 0.0432], ["Ge", 0.1224, 0.8688, 0.0385], ["Ge", 0.3783, 0.6311, 0.045], ["Ge", 0.6169, 0.3689, 0.0399], ["Ge", 0.8792, 0.1352, 0.0382], ["Ge", 0.6287, 0.8778, 0.0396], ["Ge", 0.866, 0.6242, 0.0446], ["Ge", 0.0282, 0.2511, 0.9975], ["Ge", 0.2207, 0.0259, 0.0022], ["Ge", 0.9719, 0.7561, 0.0019], ["Ge", 0.2529, 0.512, 0.0048], ["Ge", 0.5014, 0.2266, 0.0012], ["Ge", 0.7813, 0.9803, 0.0017], ["Ge", 0.5246, 0.723, 0.0037], ["Ge", 0.7268, 0.5177, 0.0047], ["O", 0.8688, 0.1887, 0.8181], ["B", 0.8502, 0.2085, 0.5979], ["O", 0.7591, 0.6299, 0.9017], ["O", 0.788, 0.0216, 0.4778], ["O", 0.7189, 0.8109, 0.6019], ["O", 0.9169, 0.7591, 0.7891], ["Nb", 0.1689, 0.9706, 0.8434], ["Nb", 0.1108, 0.6526, 0.9213], ["O", 0.9, 0.3945, 0.9097], ["O", 0.4238, 0.4744, 0.7181], ["O", 0.5194, 0.201, 0.5122], ["O", 0.7401, 0.2487, 0.8669], ["O", 0.3218, 0.9901, 0.8205], ["O", 0.5801, 0.4552, 0.6206], ["O", 0.4458, 0.7663, 0.9621], ["B", 0.4076, 0.9369, 0.7996], ["Nb", 0.539, 0.3901, 0.7406], ["O", 0.6365, 0.0091, 0.5352], ["Nb", 0.2415, 0.8143, 0.7432], ["O", 0.9832, 0.9349, 0.445], ["O", 0.3472, 0.3941, 0.5736], ["O", 0.9872, 0.6884, 0.9562], ["O", 0.9708, 0.7341, 0.6485], ["O", 0.0949, 0.3686, 0.4752], ["Nb", 0.1233, 0.4821, 0.7811], ["B", 0.1358, 0.2339, 0.829], ["O", 0.0223, 0.122, 0.7439], ["Nb", 0.1909, 0.888, 0.5233], ["Nb", 0.8276, 0.6822, 0.8613], ["O", 0.1094, 0.1176, 0.8259], ["O", 0.5994, 0.113, 0.986], ["O", 0.7924, 0.7687, 0.4587], ["O", 0.0131, 0.0234, 0.6657], ["O", 0.8656, 0.371, 0.4288], ["Nb", 0.3885, 0.2624, 0.5414], ["O", 0.1988, 0.0115, 0.8956], ["O", 0.5348, 0.2262, 0.7353], ["B", 0.797, 0.1583, 0.8486], ["O", 0.8539, 0.6044, 0.729], ["O", 0.0882, 0.3056, 0.8007], ["O", 0.2459, 0.934, 0.575], ["Nb", 0.6291, 0.0973, 0.4894], ["Nb", 0.0395, 0.9738, 0.7157], ["O", 0.6829, 0.4661, 0.7711], ["O", 0.0951, 0.4589, 0.9006], ["O", 0.4259, 0.4219, 0.4294], ["O", 0.0308, 0.8887, 0.8445], ["O", 0.9672, 0.4063, 0.7568], ["Nb", 0.7454, 0.9691, 0.5781], ["O", 0.6199, 0.8482, 0.9073], ["O", 0.1228, 0.136, 0.4269], ["O", 0.1259, 0.6153, 0.6734], ["Nb", 0.2696, 0.5515, 0.6932], ["O", 0.2239, 0.6688, 0.4441], ["O", 0.8213, 0.8816, 0.5381], ["Nb", 0.2619, 0.4273, 0.873], ["Nb", 0.8039, 0.73, 0.6397], ["O", 0.2132, 0.9573, 0.7174], ["O", 0.3611, 0.4069, 0.9898], ["Nb", 0.5107, 0.1263, 0.6355], ["O", 0.5218, 0.9625, 0.8076], ["O", 0.3766, 0.8567, 0.7714], ["Nb", 0.9401, 0.2357, 0.7719], ["O", 0.3289, 0.1143, 0.5569], ["O", 0.191, 0.4577, 0.73], ["B", 0.617, 0.9882, 0.7849], ["B", 0.7638, 0.9496, 0.8374], ["O", 0.632, 0.1516, 0.9168], ["O", 0.82, 0.3269, 0.5996], ["O", 0.2944, 0.9952, 0.959], ["O", 0.4157, 0.2713, 0.6574], ["O", 0.318, 0.7005, 0.7095], ["O", 0.3111, 0.3845, 0.923], ["O", 0.8799, 0.9649, 0.6169], ["O", 0.8957, 0.9179, 0.7316], ["O", 0.8204, 0.4658, 0.9675], ["B", 0.3829, 0.3752, 0.4622], ["O", 0.2556, 0.7377, 0.5093], ["B", 0.938, 0.0517, 0.6348], ["O", 0.1702, 0.5519, 0.4969], ["O", 0.238, 0.9866, 0.4891], ["O", 0.5352, 0.0124, 0.4558], ["O", 0.4442, 0.257, 0.9542], ["O", 0.2802, 0.2968, 0.4543], ["B", 0.2175, 0.6564, 0.4837], ["O", 0.3283, 0.5021, 0.6458], ["O", 0.7268, 0.9767, 0.8001], ["O", 0.7901, 0.0443, 0.8605], ["B", 0.8053, 0.4042, 0.934], ["O", 0.6565, 0.248, 0.6486], ["O", 0.7754, 0.8376, 0.8498], ["O", 0.4009, 0.9696, 0.903], ["O", 0.1659, 0.6661, 0.7708], ["O", 0.6738, 0.7636, 0.7642], ["O", 0.0254, 0.5672, 0.8133], ["O", 0.0788, 0.7928, 0.7048], ["O", 0.4114, 0.726, 0.8689], ["O", 0.8867, 0.8762, 0.9879], ["B", 0.4966, 0.4385, 0.8276], ["O", 0.3777, 0.861, 0.4279], ["O", 0.687, 0.2197, 0.4537], ["O", 0.4932, 0.2403, 0.5898], ["B", 0.0156, 0.3922, 0.9214], ["Nb", 0.4314, 0.3878, 0.6211], ["B", 0.0571, 0.7139, 0.6753], ["Nb", 0.7276, 0.3882, 0.6409], ["O", 0.1958, 0.7795, 0.9212], ["O", 0.245, 0.6019, 0.8769], ["Nb", 0.8215, 0.4433, 0.7261], ["O", 0.6613, 0.4277, 0.7015], ["O", 0.3756, 0.0407, 0.6184], ["O", 0.7823, 0.5771, 0.8196], ["O", 0.7512, 0.7806, 0.6873], ["O", 0.1944, 0.5747, 0.9632], ["Nb", 0.8077, 0.7663, 0.7419], ["O", 0.2424, 0.463, 0.8155], ["B", 0.2939, 0.9941, 0.9197], ["O", 0.8669, 0.4012, 0.6774], ["O", 0.9268, 0.1689, 0.6265], ["O", 0.0109, 0.5466, 0.4529], ["O", 0.0299, 0.8688, 0.5149], ["B", 0.554, 0.1107, 0.7241], ["Nb", 0.0597, 0.739, 0.8127], ["O", 0.1158, 0.1283, 0.9861], ["O", 0.9961, 0.686, 0.8726], ["B", 0.6908, 0.2467, 0.9031], ["O", 0.7672, 0.576, 0.6363], ["O", 0.595, 0.505, 0.8336], ["O", 0.6049, 0.0325, 0.7486], ["O", 0.6221, 0.0279, 0.6137], ["O", 0.2223, 0.2668, 0.5201], ["O", 0.0495, 0.326, 0.9525], ["B", 0.371, 0.3508, 0.9547], ["O", 0.704, 0.3418, 0.9276], ["O", 0.2243, 0.7791, 0.8416], ["B", 0.2955, 0.7056, 0.8621], ["O", 0.1253, 0.8792, 0.7804], ["B", 0.0906, 0.4896, 0.4756], ["O", 0.6168, 0.6146, 0.4308], ["B", 0.6587, 0.0996, 0.9513], ["Nb", 0.8772, 0.8885, 0.4861], ["Nb", 0.4735, 0.8213, 0.9109], ["O", 0.5233, 0.0754, 0.6881], ["B", 0.316, 0.0279, 0.5839], ["O", 0.8043, 0.1335, 0.5714], ["B", 0.1929, 0.3079, 0.4864], ["O", 0.7553, 0.0301, 0.9536], ["O", 0.6242, 0.6177, 0.9842], ["O", 0.475, 0.3907, 0.7922], ["B", 0.6864, 0.5163, 0.808], ["O", 0.4095, 0.3889, 0.4987], ["O", 0.1994, 0.2766, 0.8588], ["O", 0.8073, 0.2679, 0.7443], ["O", 0.4227, 0.4216, 0.8583]]}, "definitions": "The barrier for holes is the channel's valence edge less the insulator's, and that for electrons is the insulator's conduction edge less the channel's. By our own rule, the glass's valence edge passes over one filled level for every 20 anions, which in oxides usually puts it 0.2 to 0.7 eV under the highest, and with nitrogen can put it further. Its conduction edge passes over up to as many empty levels that are spread over fewer than ten atoms.", "run_times": ["r²SCAN and HSE06 on the channel's crystal in our DFT code (8 atoms): 44 s on 16 vCPUs (Intel Xeon).", "melt, quench and vibrations of the glass with PET-MAD, 6 runs (108 atoms): 1,906 to 2,306 s each on 4 vCPUs (AMD EPYC).", "r²SCAN relaxation of the glass in our DFT code, 6 runs (108 atoms): 277 to 721 s each on 16 vCPUs (AMD EPYC, Intel Xeon).", "levels of the glass in our DFT code, once with HSE06 and twice with dielectric-dependent PBE0, 6 runs (108 atoms): 418 to 646 s each on 16 vCPUs (AMD EPYC, Intel Xeon).", "melt and quench of the insulator on the channel with PET-MAD, 10 runs (242 atoms): 735 to 2,216 s each on 16 vCPUs (AMD EPYC, Intel Xeon).", "r²SCAN relaxation of the stack in our DFT code, 10 runs (242 atoms): 326 to 765 s each on 16 vCPUs (Intel Xeon)."]}